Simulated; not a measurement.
{"material": "NiSb₂ on 4H-SiC(0001)", "family": "contacts to silicon carbide", "design": {"semiconductor": "4H-SiC", "face": "(0001)", "contact": "NiSb2"}, "name": "NiSb₂ on 4H-SiC(0001)", "semiconductor": "4H-SiC", "semiconductor_face": "(0001)", "contact": "NiSb2", "contact_structure": "relaxed from COD 9012553", "contact_space_group": "Pnnm", "spin": "none, so any magnetic order is left out", "terminating_element": null, "segregated_element": null, "method": "Periodic cells of alternating semiconductor and contact, each with two interfaces and its own orientation of the contact, which takes the strain. The learned potential PET-MAD chose each cell's endings and arrangement. Our DFT code then relaxed all but the semiconductor's middle in r²SCAN (PAW, 480 eV). A barrier joins r²SCAN's Fermi level to the bulk's HSE06 band edges through the electrostatic potential in that middle, with spin–orbit coupling in the valence edge. It is the named face's, and the interface energy is the mean of that face's and the opposite one's. The interface energy is against the bulk semiconductor and the strained contact, whose strain energy is the learned potential's, at the chemical potentials given, which are in the middle of any range that is left free, and against the pure element for any added atoms. That with no reservoir has each cell at the potentials that favour it least, of those that the two crystals allow. A relaxation has settled once its forces are under 0.12 eV/Å and the next step promises under 0.03 eV, or once they are under 0.35 eV/Å and two steps have gained under 0.03 eV.", "check_against_measurements": {"summary": "This method failed its comparison with measurements on such contacts. Against 8 published barriers of cleanly laid or reacted contacts on bare 6H-SiC, it was 0.39 eV off (root mean square), and 0.18 eV too high on average. Seven more, on oxygen-covered 3C-SiC, were 0.71 eV too low. Over all 15, the difference between two contacts was 0.51 eV off, which is worse than the 0.41 eV of predicting none, and had the right sign in only 12 of 23 pairs that differ by 0.2 eV or more. Most compounds, and interface energies, are unchecked. The calculated gaps are 0.11 to 0.14 eV under the measured ones in Hara's thesis (Kyoto University). So these values are this method's, and aren't known to be a real contact's.", "properties": {}}, "notes": ["on this polar face the barrier is rough, as the potential's slope in the semiconductor's middle is followed in a straight line to the face", "every interface is clean and at 0 K; the search lets the outer 3 to 4 Å of each crystal mix, which for a reactive metal can take up most or all of the contact, as that may be only 11 Å thick", "the search is short and can miss the lowest arrangement, and the barriers have no image lowering or band bending", "the k-mesh is shifted to leave out the zone's centre, so states at a band's very edge aren't sampled; a negative barrier means that the Fermi level lies in the band, and its size is rough", "VASP supplied the band edges' small steps from the k-mesh to the true extrema, and the spin–orbit shift", "the search could add or remove outer atoms, so the element that meets the contact needn't be the one that usually ends this face"], "electron_barrier_eV": 1.3, "hole_barrier_eV": 1.83, "hse06_band_gap_eV": 3.14, "interface_energy_J_per_m2": 1.77, "interface_energy_with_no_reservoir_J_per_m2": 2.12, "values_are": "means over the cells", "cells_without_a_result": 0, "barrier_standard_error_eV": 0.31, "barrier_standard_error_is": "from these cells' scatter", "chemical_potentials_against_the_elements_eV": {"Si": -0.36, "C": -0.36, "Ni": -0.29, "Sb": -0.15}, "cells": [{"contact_face": "(010)", "contact_strains_percent": [5.9, 2.6], "area_angstrom2": 65.5, "formula": "C72Ni18Sb30Si80", "electron_barrier_eV": 0.99, "hole_barrier_eV": 2.14, "interface_energy_J_per_m2": 1.64, "rough_electron_barrier_at_the_opposite_face_eV": 1.18, "k_mesh": [6, 2, 1], "largest_force_eV_per_angstrom": 0.041, "relaxation_settled": true, "thickest_mixed_layer_angstrom": 0.0, "contact_atoms": 48, "contact_atoms_over_3.6_angstrom_from_the_semiconductors": 32, "structure_from_the_learned_potential": {"lattice_angstrom": [[0.0, 5.327, 0.0], [-12.303, 0.0, 0.0], [-0.457, 1.265, 40.536]], "species": ["Ni", "Ni", "Ni", "Sb", "Sb", "Sb", "Sb", "Sb", "Sb", "Ni", "Ni", "Ni", "Ni", "Ni", "Si", "Si", "Si", "Si", "Si", "Si", "Si", "Si", "C", "C", "C", "C", "C", "C", "C", "C", "Si", "Si", "Si", "Si", "Si", "Si", "Si", "Si", "C", "C", "C", "C", "C", "C", "C", "C", "Si", "Si", "Si", "Si", "Si", "Si", "Si", "Si", "C", "C", "C", "C", "C", "C", "C", "C", "Si", "Si", "Si", "Si", "Si", "Si", "Si", "Si", "C", "C", "C", "C", "C", "C", "C", "C", "Si", "Si", "Si", "Si", "Si", "Si", "Si", "Si", "C", "C", "C", "C", "C", "C", "C", "C", "Si", "Si", "Si", "Si", "Si", "Si", "Si", "Si", "C", "C", "C", "C", "C", "C", "C", "C", "Si", "Si", "Si", "Si", "Si", "Si", "Si", "Si", "C", "C", "C", "C", "C", "C", "C", "C", "Si", "Si", "Si", "Si", "Si", "Si", "Si", "Si", "C", "C", "C", "C", "C", "C", "C", "C", "Si", "Si", "Si", "Si", "Si", "Si", "Si", "Si", "C", "C", "C", "C", "C", "C", "C", "C", "Si", "Si", "Si", "Si", "Si", "Si", "Si", "Si", "Sb", "Ni", "Sb", "Sb", "Sb", "Sb", "Sb", "Ni", "Ni", "Ni", "Sb", "Sb", "Sb", "Sb", "Sb", "Sb", "Ni", "Ni", "Ni", "Sb", "Sb", "Sb", "Sb", "Sb", "Sb", "Ni", "Ni", "Ni", "Sb", "Sb", "Sb", "Sb", "Sb", "Sb"], "cartesian_positions_angstrom": [[-1.545, 4.209, -16.791], [-9.777, 4.202, -16.576], [-5.612, 4.203, -16.582], [-11.877, 2.783, -15.838], [-3.514, 2.785, -15.839], [-7.694, 2.773, -15.751], [-1.54, 0.205, -14.734], [-9.959, 0.407, -14.537], [-5.424, 0.403, -14.54], [-5.89, 3.16, -13.733], [-9.486, 3.164, -13.728], [-7.689, 1.197, -13.61], [-3.299, 1.544, -13.561], [-12.083, 1.54, -13.56], [-1.539, 2.707, -12.334], [-6.488, 5.0, -12.292], [-8.893, 4.999, -12.292], [-7.689, 2.889, -12.266], [-4.239, 3.047, -12.242], [-11.144, 3.045, -12.242], [-2.936, 5.073, -12.187], [-0.149, 5.067, -12.188], [-9.24, 5.304, -10.435], [-6.141, 5.305, -10.433], [-1.54, 2.656, -10.407], [-4.576, 2.687, -10.404], [-10.806, 2.685, -10.405], [-7.691, 2.656, -10.396], [-3.049, 5.328, -10.318], [-0.03, 5.326, -10.319], [-6.129, 1.774, -9.833], [-9.252, 1.773, -9.834], [-0.017, 1.775, -9.756], [-3.062, 1.776, -9.755], [-4.599, 4.445, -9.748], [-10.782, 4.444, -9.749], [-7.691, 4.428, -9.745], [-1.54, 4.423, -9.702], [-6.145, 1.771, -7.923], [-9.235, 1.77, -7.923], [-7.69, 4.438, -7.877], [-12.307, 1.778, -7.869], [-4.619, 4.44, -7.869], [-3.074, 1.778, -7.868], [-10.761, 4.44, -7.87], [-1.539, 4.428, -7.835], [-7.689, 0.893, -7.267], [-6.151, 3.544, -7.25], [-9.229, 3.543, -7.251], [-4.615, 0.889, -7.245], [-10.764, 0.889, -7.246], [-1.538, 0.887, -7.227], [-3.081, 3.548, -7.223], [-12.298, 3.548, -7.223], [-12.299, 3.551, -5.339], [-1.538, 0.889, -5.341], [-9.226, 3.547, -5.358], [-10.762, 0.889, -5.353], [-6.153, 3.548, -5.357], [-7.689, 0.89, -5.367], [-3.079, 3.551, -5.339], [-4.616, 0.889, -5.352], [-10.761, 4.439, -4.723], [-12.301, 1.775, -4.72], [-7.69, 4.439, -4.73], [-9.225, 1.775, -4.725], [-4.618, 4.439, -4.723], [-6.154, 1.775, -4.726], [-1.538, 4.439, -4.719], [-3.078, 1.775, -4.72], [-10.765, 4.44, -2.836], [-12.303, 1.776, -2.836], [-7.69, 4.44, -2.836], [-9.227, 1.776, -2.836], [-4.614, 4.44, -2.836], [-6.152, 1.776, -2.836], [-1.538, 4.44, -2.836], [-3.076, 1.776, -2.836], [-9.227, 5.327, -2.205], [-10.765, 2.664, -2.205], [-6.152, 5.327, -2.205], [-7.69, 2.664, -2.205], [-3.076, 5.327, -2.205], [-4.614, 2.664, -2.205], [0.0, 0.0, -2.205], [-1.538, 2.664, -2.205], [-9.227, 5.327, -0.312], [-10.765, 2.664, -0.312], [-6.152, 5.327, -0.312], [-7.69, 2.664, -0.312], [-3.076, 5.327, -0.312], [-4.614, 2.664, -0.312], [0.0, 0.0, -0.312], [-1.538, 2.664, -0.312], [-10.765, 4.44, 0.312], [-12.303, 1.776, 0.312], [-7.69, 4.44, 0.312], [-9.227, 1.776, 0.312], [-4.614, 4.44, 0.312], [-6.152, 1.776, 0.312], [-1.538, 4.44, 0.312], [-3.076, 1.776, 0.312], [-10.765, 4.44, 2.199], [-12.303, 1.776, 2.199], [-7.69, 4.44, 2.199], [-9.227, 1.776, 2.199], [-4.614, 4.44, 2.199], [-6.152, 1.776, 2.199], [-1.538, 4.44, 2.199], [-3.076, 1.776, 2.199], [-12.303, 3.552, 2.83], [-1.538, 0.888, 2.83], [-9.227, 3.552, 2.83], [-10.765, 0.888, 2.83], [-6.152, 3.552, 2.83], [-7.69, 0.888, 2.83], [-3.076, 3.552, 2.83], [-4.614, 0.888, 2.83], [-12.302, 3.56, 4.717], [-1.542, 0.894, 4.723], [-9.221, 3.552, 4.731], [-10.76, 0.893, 4.723], [-6.151, 3.549, 4.742], [-7.685, 0.885, 4.74], [-3.081, 3.552, 4.73], [-4.617, 0.885, 4.74], [-10.761, 4.443, 5.332], [-12.303, 1.785, 5.324], [-7.688, 4.437, 5.362], [-9.223, 1.776, 5.35], [-4.615, 4.437, 5.362], [-6.151, 1.774, 5.364], [-1.541, 4.443, 5.332], [-3.079, 1.777, 5.349], [-12.302, 1.789, 7.2], [-10.76, 4.442, 7.219], [-1.541, 4.442, 7.218], [-9.222, 1.778, 7.253], [-3.08, 1.777, 7.252], [-7.689, 4.437, 7.278], [-4.614, 4.437, 7.277], [-6.151, 1.773, 7.28], [-12.303, 0.016, 7.803], [-10.774, 2.666, 7.845], [-1.529, 2.666, 7.844], [-9.24, 5.33, 7.869], [-3.062, 5.329, 7.868], [-4.61, 2.658, 7.896], [-7.692, 2.658, 7.898], [-6.151, 5.327, 7.899], [-12.304, 0.028, 9.659], [-10.782, 2.661, 9.735], [-1.522, 2.661, 9.734], [-9.257, 5.331, 9.796], [-3.048, 5.329, 9.793], [-6.152, 5.325, 9.838], [-7.697, 2.656, 9.842], [-4.609, 2.654, 9.839], [-10.83, 4.427, 10.339], [-1.472, 4.426, 10.341], [-7.721, 4.443, 10.4], [-4.582, 4.442, 10.396], [-3.027, 1.79, 10.409], [-9.278, 1.791, 10.416], [-12.304, 1.758, 10.445], [-6.152, 1.777, 10.472], [-12.291, 4.352, 12.579], [-12.299, 1.63, 12.726], [-8.053, 4.735, 12.968], [-4.249, 4.739, 12.961], [-9.821, 1.703, 13.025], [-2.474, 1.692, 13.004], [-6.147, 1.657, 13.192], [-8.161, 2.908, 14.596], [-4.102, 2.911, 14.576], [0.065, 3.061, 14.722], [-10.205, 4.085, 15.7], [-2.017, 4.038, 15.666], [-6.124, 3.941, 15.79], [-4.054, 1.629, 16.789], [-8.166, 1.637, 16.822], [0.052, 1.617, 16.758], [-6.116, 0.164, 17.723], [-10.194, 0.153, 17.745], [-2.005, 0.145, 17.686], [-4.05, 4.019, 18.519], [-8.165, 4.012, 18.575], [0.054, 4.0, 18.507], [-6.115, 1.351, 19.981], [-10.197, 1.356, 19.988], [-1.994, 1.359, 19.915], [-4.059, 2.812, 20.753], [-8.155, 2.806, 20.835], [0.058, 2.817, 20.762], [-6.105, 4.275, 21.653], [-10.201, 4.279, 21.657], [-1.999, 4.262, 21.535], [-4.06, 1.622, 22.982], [-8.155, 1.59, 23.09], [0.056, 1.62, 22.986]]}, "structure_relaxed_in_r2scan": {"lattice_angstrom": [[0.0, 5.327, 0.0], [-12.303, 0.0, 0.0], [-0.473, 1.252, 40.507]], "species": ["Ni", "Ni", "Ni", "Sb", "Sb", "Sb", "Sb", "Sb", "Sb", "Ni", "Ni", "Ni", "Ni", "Ni", "Si", "Si", "Si", "Si", "Si", "Si", "Si", "Si", "C", "C", "C", "C", "C", "C", "C", "C", "Si", "Si", "Si", "Si", "Si", "Si", "Si", "Si", "C", "C", "C", "C", "C", "C", "C", "C", "Si", "Si", "Si", "Si", "Si", "Si", "Si", "Si", "C", "C", "C", "C", "C", "C", "C", "C", "Si", "Si", "Si", "Si", "Si", "Si", "Si", "Si", "C", "C", "C", "C", "C", "C", "C", "C", "Si", "Si", "Si", "Si", "Si", "Si", "Si", "Si", "C", "C", "C", "C", "C", "C", "C", "C", "Si", "Si", "Si", "Si", "Si", "Si", "Si", "Si", "C", "C", "C", "C", "C", "C", "C", "C", "Si", "Si", "Si", "Si", "Si", "Si", "Si", "Si", "C", "C", "C", "C", "C", "C", "C", "C", "Si", "Si", "Si", "Si", "Si", "Si", "Si", "Si", "C", "C", "C", "C", "C", "C", "C", "C", "Si", "Si", "Si", "Si", "Si", "Si", "Si", "Si", "C", "C", "C", "C", "C", "C", "C", "C", "Si", "Si", "Si", "Si", "Si", "Si", "Si", "Si", "Sb", "Ni", "Sb", "Sb", "Sb", "Sb", "Sb", "Ni", "Ni", "Ni", "Sb", "Sb", "Sb", "Sb", "Sb", "Sb", "Ni", "Ni", "Ni", "Sb", "Sb", "Sb", "Sb", "Sb", "Sb", "Ni", "Ni", "Ni", "Sb", "Sb", "Sb", "Sb", "Sb", "Sb"], "cartesian_positions_angstrom": [[-1.531, 4.236, -16.726], [-9.777, 4.214, -16.574], [-5.604, 4.212, -16.576], [-11.881, 2.789, -15.832], [-3.494, 2.793, -15.832], [-7.691, 2.766, -15.735], [-1.539, 0.302, -14.736], [-9.914, 0.405, -14.566], [-5.46, 0.407, -14.567], [-5.908, 3.201, -13.7], [-9.474, 3.194, -13.699], [-7.686, 1.203, -13.588], [-3.32, 1.527, -13.547], [-12.057, 1.525, -13.551], [-1.537, 2.749, -12.352], [-6.49, 5.01, -12.294], [-8.887, 5.008, -12.294], [-7.689, 2.879, -12.247], [-4.272, 3.003, -12.227], [-11.111, 3.003, -12.227], [-3.067, 5.073, -12.195], [-0.015, 5.069, -12.196], [-9.237, 5.299, -10.433], [-6.144, 5.299, -10.432], [-1.539, 2.665, -10.407], [-4.581, 2.678, -10.387], [-10.799, 2.677, -10.388], [-7.69, 2.661, -10.38], [-3.054, 5.331, -10.328], [-0.024, 5.331, -10.329], [-6.134, 1.767, -9.826], [-9.246, 1.767, -9.827], [-0.021, 1.778, -9.76], [-3.057, 1.778, -9.76], [-4.603, 4.44, -9.747], [-10.777, 4.439, -9.748], [-7.69, 4.427, -9.743], [-1.539, 4.426, -9.721], [-6.146, 1.77, -7.912], [-9.234, 1.769, -7.912], [-7.69, 4.441, -7.869], [-12.307, 1.778, -7.868], [-4.618, 4.442, -7.865], [-3.073, 1.779, -7.868], [-10.762, 4.442, -7.866], [-1.538, 4.431, -7.844], [-7.69, 0.894, -7.262], [-6.151, 3.544, -7.251], [-9.229, 3.543, -7.252], [-4.615, 0.891, -7.246], [-10.765, 0.89, -7.247], [-1.539, 0.888, -7.234], [-3.079, 3.549, -7.23], [-12.302, 3.548, -7.23], [-12.301, 3.551, -5.341], [-1.538, 0.889, -5.342], [-9.227, 3.547, -5.354], [-10.764, 0.889, -5.35], [-6.153, 3.547, -5.354], [-7.69, 0.89, -5.36], [-3.079, 3.552, -5.34], [-4.616, 0.889, -5.35], [-10.763, 4.439, -4.725], [-12.302, 1.775, -4.722], [-7.69, 4.439, -4.731], [-9.226, 1.775, -4.726], [-4.616, 4.44, -4.725], [-6.153, 1.775, -4.726], [-1.538, 4.44, -4.722], [-3.078, 1.776, -4.722], [-10.765, 4.44, -2.836], [-12.303, 1.776, -2.836], [-7.69, 4.44, -2.836], [-9.227, 1.776, -2.836], [-4.614, 4.44, -2.836], [-6.152, 1.776, -2.836], [-1.538, 4.44, -2.836], [-3.076, 1.776, -2.836], [-9.227, 5.327, -2.205], [-10.765, 2.664, -2.205], [-6.152, 5.327, -2.205], [-7.69, 2.664, -2.205], [-3.076, 5.327, -2.205], [-4.614, 2.664, -2.205], [0.0, 0.0, -2.205], [-1.538, 2.664, -2.205], [-9.227, 5.327, -0.312], [-10.765, 2.664, -0.312], [-6.152, 5.327, -0.312], [-7.69, 2.664, -0.312], [-3.076, 5.327, -0.312], [-4.614, 2.664, -0.312], [0.0, 0.0, -0.312], [-1.538, 2.664, -0.312], [-10.765, 4.44, 0.312], [-12.303, 1.776, 0.312], [-7.69, 4.44, 0.312], [-9.227, 1.776, 0.312], [-4.614, 4.44, 0.312], [-6.152, 1.776, 0.312], [-1.538, 4.44, 0.312], [-3.076, 1.776, 0.312], [-10.765, 4.44, 2.199], [-12.303, 1.776, 2.199], [-7.69, 4.44, 2.199], [-9.227, 1.776, 2.199], [-4.614, 4.44, 2.199], [-6.152, 1.776, 2.199], [-1.538, 4.44, 2.199], [-3.076, 1.776, 2.199], [-12.303, 3.552, 2.83], [-1.538, 0.888, 2.83], [-9.227, 3.552, 2.83], [-10.765, 0.888, 2.83], [-6.152, 3.552, 2.83], [-7.69, 0.888, 2.83], [-3.076, 3.552, 2.83], [-4.614, 0.888, 2.83], [-12.303, 3.558, 4.714], [-1.542, 0.89, 4.719], [-9.22, 3.549, 4.727], [-10.761, 0.89, 4.719], [-6.151, 3.548, 4.74], [-7.685, 0.883, 4.735], [-3.082, 3.549, 4.727], [-4.617, 0.883, 4.735], [-10.76, 4.44, 5.335], [-12.303, 1.782, 5.326], [-7.688, 4.436, 5.365], [-9.223, 1.773, 5.351], [-4.614, 4.436, 5.365], [-6.151, 1.772, 5.365], [-1.542, 4.44, 5.335], [-3.079, 1.773, 5.351], [-12.302, 1.785, 7.195], [-10.761, 4.438, 7.214], [-1.541, 4.438, 7.214], [-9.224, 1.771, 7.244], [-3.078, 1.772, 7.244], [-7.69, 4.435, 7.275], [-4.611, 4.434, 7.275], [-6.151, 1.771, 7.272], [-12.302, 0.014, 7.808], [-10.773, 2.66, 7.85], [-1.528, 2.66, 7.85], [-9.244, 5.326, 7.878], [-3.057, 5.326, 7.877], [-4.607, 2.652, 7.898], [-7.695, 2.652, 7.899], [-6.15, 5.324, 7.903], [-12.302, 0.02, 9.653], [-10.782, 2.652, 9.729], [-1.518, 2.652, 9.73], [-9.263, 5.324, 9.803], [-3.038, 5.324, 9.801], [-6.151, 5.321, 9.831], [-7.701, 2.644, 9.828], [-4.601, 2.644, 9.828], [-10.841, 4.413, 10.339], [-1.46, 4.413, 10.339], [-7.722, 4.432, 10.395], [-4.58, 4.432, 10.394], [-3.017, 1.786, 10.425], [-9.284, 1.787, 10.427], [-12.301, 1.745, 10.45], [-6.151, 1.777, 10.47], [-12.295, 4.34, 12.57], [-12.3, 1.615, 12.728], [-8.004, 4.743, 12.955], [-4.292, 4.742, 12.955], [-9.82, 1.69, 13.056], [-2.474, 1.681, 13.045], [-6.145, 1.705, 13.18], [-8.131, 2.926, 14.583], [-4.126, 2.928, 14.576], [0.052, 3.084, 14.712], [-10.19, 4.078, 15.698], [-2.031, 4.053, 15.682], [-6.124, 3.945, 15.829], [-4.073, 1.651, 16.796], [-8.164, 1.659, 16.816], [0.047, 1.616, 16.747], [-6.124, 0.202, 17.712], [-10.187, 0.175, 17.704], [-2.02, 0.177, 17.67], [-4.059, 4.072, 18.551], [-8.166, 4.067, 18.594], [0.049, 4.04, 18.502], [-6.126, 1.366, 19.962], [-10.205, 1.374, 19.946], [-1.997, 1.396, 19.896], [-4.055, 2.831, 20.759], [-8.17, 2.81, 20.815], [0.049, 2.841, 20.753], [-6.12, 4.279, 21.641], [-10.211, 4.29, 21.636], [-1.997, 4.294, 21.543], [-4.062, 1.607, 22.959], [-8.165, 1.556, 23.042], [0.047, 1.604, 22.954]]}}, {"contact_face": "(001)", "contact_strains_percent": [2.6, -2.5], "area_angstrom2": 32.8, "formula": "C32Ni9Sb16Si34", "electron_barrier_eV": 1.61, "hole_barrier_eV": 1.53, "interface_energy_J_per_m2": 1.91, "rough_electron_barrier_at_the_opposite_face_eV": 2.13, "k_mesh": [6, 4, 1], "largest_force_eV_per_angstrom": 0.051, "relaxation_settled": true, "thickest_mixed_layer_angstrom": 0.3, "contact_atoms": 25, "contact_atoms_over_3.6_angstrom_from_the_semiconductors": 16, "structure_from_the_learned_potential": {"lattice_angstrom": [[0.0, 5.327, 0.0], [-6.152, 0.0, 0.0], [-1.504, -2.606, 37.297]], "species": ["Sb", "Sb", "Ni", "Ni", "Sb", "Sb", "Si", "Si", "Ni", "C", "C", "C", "C", "Si", "Si", "Si", "Si", "C", "C", "C", "C", "Si", "Si", "Si", "Si", "C", "C", "C", "C", "Si", "Si", "Si", "Si", "C", "C", "C", "C", "Si", "Si", "Si", "Si", "C", "C", "C", "C", "Si", "Si", "Si", "Si", "C", "C", "C", "C", "Si", "Si", "Si", "Si", "C", "C", "C", "C", "Si", "Si", "Si", "Si", "C", "C", "C", "C", "Si", "Si", "Si", "Si", "Ni", "Sb", "Sb", "Sb", "Sb", "Ni", "Sb", "Ni", "Sb", "Ni", "Sb", "Sb", "Sb", "Ni", "Sb", "Ni", "Sb", "Sb"], "cartesian_positions_angstrom": [[-3.273, 1.868, -13.106], [-1.555, 4.246, -13.104], [-5.486, 3.058, -12.941], [-2.418, 0.403, -11.172], [-4.279, 4.101, -10.837], [-0.512, 2.002, -10.836], [-1.243, 4.436, -9.748], [-3.456, 1.748, -9.69], [-5.413, 0.426, -9.407], [-1.539, 4.421, -7.894], [-3.064, 1.802, -7.85], [-4.646, 4.505, -7.84], [-6.106, 1.717, -7.836], [-6.127, 3.52, -7.3], [-3.106, 3.591, -7.3], [-1.51, 0.892, -7.277], [-4.596, 0.896, -7.165], [-6.157, 3.54, -5.366], [-1.541, 0.884, -5.362], [-3.08, 3.558, -5.372], [-4.601, 0.893, -5.29], [-4.618, 4.433, -4.731], [-6.154, 1.775, -4.727], [-1.539, 4.437, -4.742], [-3.066, 1.784, -4.724], [-4.614, 4.44, -2.836], [-6.152, 1.776, -2.836], [-1.538, 4.44, -2.836], [-3.076, 1.776, -2.836], [-3.076, 5.327, -2.205], [-4.614, 2.664, -2.205], [0.0, 0.0, -2.205], [-1.538, 2.664, -2.205], [-3.076, 5.327, -0.312], [-4.614, 2.664, -0.312], [0.0, 0.0, -0.312], [-1.538, 2.664, -0.312], [-4.614, 4.44, 0.312], [-6.152, 1.776, 0.312], [-1.538, 4.44, 0.312], [-3.076, 1.776, 0.312], [-4.614, 4.44, 2.199], [-6.152, 1.776, 2.199], [-1.538, 4.44, 2.199], [-3.076, 1.776, 2.199], [-6.152, 3.552, 2.83], [-1.538, 0.888, 2.83], [-3.076, 3.552, 2.83], [-4.614, 0.888, 2.83], [-6.149, 3.554, 4.724], [-1.54, 0.889, 4.731], [-3.073, 3.55, 4.726], [-4.613, 0.891, 4.736], [-4.609, 4.437, 5.346], [-6.156, 1.782, 5.347], [-1.537, 4.437, 5.344], [-3.074, 1.78, 5.36], [-1.534, 4.437, 7.231], [-0.015, 1.785, 7.238], [-4.603, 4.433, 7.238], [-3.074, 1.785, 7.269], [-6.149, 5.332, 7.831], [-3.059, 5.324, 7.86], [-4.637, 2.653, 7.877], [-1.532, 2.684, 7.91], [-6.13, 5.323, 9.685], [-3.046, 5.33, 9.76], [-4.68, 2.636, 9.8], [-1.545, 2.707, 9.851], [-4.605, 4.431, 10.29], [-3.111, 1.8, 10.333], [-1.476, 4.543, 10.513], [-0.077, 1.683, 10.515], [-0.835, 0.449, 12.628], [-4.802, 4.675, 12.828], [-3.02, 1.539, 12.861], [-0.021, 1.938, 14.579], [-1.662, 4.288, 14.578], [-3.917, 3.115, 14.59], [-3.082, 1.628, 16.547], [-0.843, 0.451, 16.523], [-4.755, 4.601, 16.546], [-3.915, 3.117, 18.468], [-1.672, 4.291, 18.473], [-6.155, 1.937, 18.473], [-3.076, 1.62, 20.392], [-0.841, 0.453, 20.421], [-4.759, 4.609, 20.394], [-3.913, 3.117, 22.29], [-1.666, 4.296, 22.372], [-6.161, 1.935, 22.374]]}, "structure_relaxed_in_r2scan": {"lattice_angstrom": [[0.0, 5.327, 0.0], [-6.152, 0.0, 0.0], [-1.501, -2.611, 37.312]], "species": ["Sb", "Sb", "Ni", "Ni", "Sb", "Sb", "Si", "Si", "Ni", "C", "C", "C", "C", "Si", "Si", "Si", "Si", "C", "C", "C", "C", "Si", "Si", "Si", "Si", "C", "C", "C", "C", "Si", "Si", "Si", "Si", "C", "C", "C", "C", "Si", "Si", "Si", "Si", "C", "C", "C", "C", "Si", "Si", "Si", "Si", "C", "C", "C", "C", "Si", "Si", "Si", "Si", "C", "C", "C", "C", "Si", "Si", "Si", "Si", "C", "C", "C", "C", "Si", "Si", "Si", "Si", "Ni", "Sb", "Sb", "Sb", "Sb", "Ni", "Sb", "Ni", "Sb", "Ni", "Sb", "Sb", "Sb", "Ni", "Sb", "Ni", "Sb", "Sb"], "cartesian_positions_angstrom": [[-3.274, 1.886, -13.116], [-1.553, 4.252, -13.118], [-5.49, 3.061, -13.003], [-2.417, 0.407, -11.184], [-4.284, 4.106, -10.826], [-0.513, 2.004, -10.846], [-1.282, 4.423, -9.749], [-3.448, 1.732, -9.685], [-5.42, 0.438, -9.406], [-1.536, 4.424, -7.9], [-3.072, 1.796, -7.857], [-4.647, 4.498, -7.839], [-6.108, 1.724, -7.838], [-6.127, 3.521, -7.287], [-3.107, 3.585, -7.293], [-1.512, 0.892, -7.269], [-4.603, 0.89, -7.156], [-6.156, 3.538, -5.365], [-1.54, 0.882, -5.361], [-3.081, 3.554, -5.374], [-4.6, 0.891, -5.291], [-4.616, 4.432, -4.726], [-6.153, 1.775, -4.723], [-1.54, 4.435, -4.739], [-3.067, 1.781, -4.72], [-4.614, 4.44, -2.836], [-6.152, 1.776, -2.836], [-1.538, 4.44, -2.836], [-3.076, 1.776, -2.836], [-3.076, 5.327, -2.205], [-4.614, 2.664, -2.205], [0.0, 0.0, -2.205], [-1.538, 2.664, -2.205], [-3.076, 5.327, -0.312], [-4.614, 2.664, -0.312], [0.0, 0.0, -0.312], [-1.538, 2.664, -0.312], [-4.614, 4.44, 0.312], [-6.152, 1.776, 0.312], [-1.538, 4.44, 0.312], [-3.076, 1.776, 0.312], [-4.614, 4.44, 2.199], [-6.152, 1.776, 2.199], [-1.538, 4.44, 2.199], [-3.076, 1.776, 2.199], [-6.152, 3.552, 2.83], [-1.538, 0.888, 2.83], [-3.076, 3.552, 2.83], [-4.614, 0.888, 2.83], [-6.15, 3.552, 4.722], [-1.541, 0.886, 4.729], [-3.074, 3.548, 4.722], [-4.614, 0.888, 4.734], [-4.608, 4.435, 5.345], [-6.158, 1.781, 5.348], [-1.538, 4.436, 5.344], [-3.075, 1.78, 5.359], [-1.536, 4.439, 7.23], [-0.018, 1.784, 7.238], [-4.603, 4.432, 7.233], [-3.078, 1.787, 7.267], [-6.147, 5.33, 7.83], [-3.062, 5.328, 7.863], [-4.642, 2.654, 7.878], [-1.535, 2.688, 7.912], [-6.126, 5.323, 9.681], [-3.054, 5.341, 9.762], [-4.685, 2.641, 9.803], [-1.552, 2.713, 9.856], [-4.609, 4.434, 10.284], [-3.116, 1.804, 10.331], [-1.478, 4.551, 10.507], [-0.086, 1.679, 10.515], [-0.824, 0.446, 12.623], [-4.784, 4.674, 12.825], [-3.02, 1.523, 12.861], [-0.017, 1.932, 14.602], [-1.65, 4.285, 14.615], [-3.91, 3.106, 14.62], [-3.071, 1.614, 16.543], [-0.835, 0.452, 16.559], [-4.752, 4.613, 16.537], [-3.914, 3.114, 18.461], [-1.682, 4.279, 18.484], [-6.146, 1.953, 18.487], [-3.075, 1.619, 20.393], [-0.841, 0.45, 20.42], [-4.762, 4.604, 20.391], [-3.917, 3.117, 22.298], [-1.68, 4.286, 22.355], [-6.152, 1.942, 22.355]]}}], "notes_on_the_results": {"notes": ["the search could add or remove atoms at the chemical potentials given, as if from a reservoir, and the interface energy includes what that gained; had the two crystals been their only source, with pure elements left over, the same cells would give 2.12 J/m², or less if those elements reacted in turn"]}, "run_times": ["structure search with the learned potential PET-MAD, 2 runs (91 to 200 atoms): 710 to 852 s each on 16 vCPUs (AMD EPYC).", "r²SCAN relaxation in our DFT code, 2 runs (91 to 200 atoms): 78 to 344 s each on 16 vCPUs (AMD EPYC).", "r²SCAN single point in our DFT code (200 atoms): 1,052 s on 16 vCPUs (AMD EPYC).", "r²SCAN single point in our DFT code (91 atoms): 77 s on 16 vCPUs (AMD EPYC)."]}